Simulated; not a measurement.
{"formula": "ScCr2B6", "space_group": "Immm", "property": "relaxed structure and formation energy", "method": {"name": "r²SCAN", "program": "dft", "known_error": "On magnetic metals in our tests, it missed measured formation enthalpies by 0.08 eV per atom and volumes by 2% on average. Its competing phases and elements may have used any of our builds. Put on one zero, their energies agreed within 0.13 meV per atom in nine of ten, but about one magnetic run in fifty ended in another state."}, "notes": ["A learned potential took the relaxation's first steps, and DFT finished it. No distortion of lower symmetry was looked for, except any that an order of spins or orbitals brings, so the crystal may be unstable against one.", "The hull is built from a list of measured and predicted phases of these elements, in the same method. Most of those were relaxed by a learned potential and then loosely by DFT, which in a few left the potential's cell as it was.", "In our tests the cohesive energies of 22 transition metals missed by 0.4 eV per atom on average, and a compound carries its elements' errors in proportion.", "The states at the Fermi level are averaged over about 0.1 eV.", "A label such as B1 counts that element's sites, in the structure's order.", "Our list of phases has no other structure of this formula, so none was compared.", "r²SCAN puts the magnetic metals Cr, Fe and Co too low in energy beside many of their compounds, so one that has been made can seem unstable, most of all where that element is among its competing phases. In our tests, the formation energies of CoSb, Co₂P, Zr₂Co, HfCo₂, FeGe, FeSi and Cr₃Si lay about 0.1 to 0.2 eV per atom above measured ones, but those of Pt's alloys with Cr or Fe (CrPt₃, FePt, FePt₃ and Fe₃Pt) lay about as far below."], "caution": "Some of these results are doubtful; see the notes after them.", "structure": {"cell": {"a": 3.01, "b": 6.365, "c": 8.242}, "sites": [["Sc", "2a", 0, 0, 0], ["Cr", "4j", 0.5, 0, 0.3469], ["B", "4h", 0, 0.1485, 0.5], ["B", "8l", 0, 0.2418, 0.3052]], "relaxed_in": "r²SCAN", "before_relaxation": {"source": "a calculated one from the Alexandria database", "space_group": "Immm", "cell": {"a": 3.005, "b": 6.394, "c": 8.26}, "sites": [["Sc", "2a", 0, 0, 0], ["Cr", "4j", 0.5, 0, 0.346], ["B", "4h", 0, 0.1483, 0.5], ["B", "8l", 0, 0.2424, 0.3057]]}}, "values": {"formation_energy_eV_per_atom": -0.503, "energy_above_hull_meV_per_atom": 105, "cohesive_energy_eV_per_atom": 5.85, "band_gap_eV": 0.0, "states_at_fermi_level_per_eV_per_atom": 0.36, "unenhanced_sommerfeld_coefficient_mJ_per_K2_per_mol_of_atoms": 0.85, "density_g_per_cm3": 4.5, "volume_Å3_per_atom": 8.77, "magnetic_order": "antiferromagnetic", "kind_of_order_is_decided_in_this_method": false, "net_moment_μB_per_formula_unit": 0.0, "dimensions_of_bonding": 3, "is_polar": false, "nearest_neighbours_Å": {"B–B": 1.71, "Cr–B": 2.07, "Sc–B": 2.7}, "neighbours": {"Sc": "16 B (4 at 2.70, 8 at 2.75 and 4 at 2.95 Å), 2 Sc at 3.01 Å and 4 Cr at 3.23 Å", "Cr": "10 B (2 at 2.07 and 8 at 2.18 Å), 3 Cr (1 at 2.52 and 2 at 3.01 Å) and 2 Sc at 3.23 Å", "B1": "3 B (2 at 1.71 and 1 at 1.89 Å), 4 Cr at 2.18 Å and 2 Sc at 2.70 Å", "B2": "3 B (1 at 1.71 and 2 at 1.76 Å), 3 Cr (1 at 2.07 and 2 at 2.18 Å) and 3 Sc (2 at 2.75 and 1 at 2.95 Å)"}, "lowest_mixture_of_other_formulas": [{"formula": "ScCrB4", "space_group": "Pbam", "share_of_atoms": 0.667, "formation_energy_eV_per_atom": -0.737, "structure_is_by_analogy": true}, {"formula": "CrB2", "space_group": "P6/mmm", "share_of_atoms": 0.333, "formation_energy_eV_per_atom": -0.351, "structure_is_from": "the Materials Project"}], "energy_above_that_mixture_meV_per_atom": 105}, "notes_on_the_results": {"notes": ["The formation energy is relative to hcp Sc (ferromagnetic in r²SCAN, unlike the real metal; the moments lower that metal by about 40 meV per Sc atom), antiferromagnetic bcc Cr and α-rhombohedral B.", "The magnetic order is undecided, since the lowest states are too close to rank with confidence. DFT often gives a metal weak moments that the real one lacks, so this one's may not be real."]}, "run_times": {"relaxation_and_ground_state": ["The learned potential PET-OMat, first guess at the structure, which DFT may not use (9 atoms): 9 s on 4 vCPUs (Intel Xeon).", "r²SCAN single point, 8 runs (9 atoms): from 6 s (135 k-points, spin-polarised) to 24 s (432 k-points, spin-polarised, light settings) on 4 vCPUs, summing to 1.7 min.", "r²SCAN single point, 15 runs (spin-polarised): from 5 s (18 atoms, 216 k-points, light settings) to 67 s (18 atoms, 576 k-points) on 16 vCPUs, summing to 3.6 min.", "r²SCAN relaxation, 8 runs (spin-polarised): from 8 s (9 atoms, 540 k-points, 7 steps) to 50 s (18 atoms, 216 k-points, 10 steps) on 16 vCPUs, summing to 3.3 min.", "r²SCAN single point with band energies (18 atoms, 576 k-points, bands at 366 k-points, spin-polarised): 56 s on 16 vCPUs (Intel Xeon).", "Together these used 2.2 vCPU-hours."]}}